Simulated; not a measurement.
{"formula": "Ca4Bi6O13", "space_group": "Amm2", "property": "dielectric response", "method": {"name": "r²SCAN perturbation theory, at 0 K", "program": "dft", "known_error": "In our tests of r²SCAN on salts of Pb or Bi, without spin–orbit coupling, the static permittivity was typically 17% from the measured one and up to 68% (12 crystals), and no electronic permittivity under 10 was compared with a measurement."}, "notes": ["r²SCAN can greatly overstate the polar distortion of a salt of Pb or Bi, and the frequencies and the static permittivity may then be well off.", "The indices and the reflectance, at normal incidence, hold well below the gap and above the vibrations, and the polarisability is by Clausius and Mossotti's relation. A single permittivity is a mean over directions, and the single index and the reflectance follow from the mean electronic permittivity. The principal indices are listed lowest first, and the birefringence is their spread.", "Tensors have x along a and y in the plane of a and b, and a Born tensor is that of the atom at its site's listed position, with a row for each direction of the field. An element's sites are numbered in the structure's order.", "The listed frequencies are harmonic, at Γ and transverse, with each degenerate set given once. Stability away from Γ wasn't calculated.", "The static permittivity is for a cell that keeps its shape, so it leaves out any part from a piezoelectric strain.", "The remaining notes are on the crystal's structure and ground state.", "With spin–orbit coupling a gap in r²SCAN is usually too narrow, so it needn't be nearer the real one than the gap without."], "caution": "Some of these results are doubtful; see the notes after them.", "values": {"static_permittivity": 28.9, "electronic_permittivity": 4.98, "ionic_permittivity": 23.9, "refractive_index": 2.23, "principal_refractive_indices": [2.16, 2.163, 2.369], "birefringence": 0.21, "reflectance_below_the_gap": 0.145, "electronic_polarisability_Å3_per_formula_unit": 51.1, "static_permittivity_tensor": [[55.8, 0, 0], [0, 17.1, 0], [0, 0, 13.9]], "electronic_permittivity_tensor": [[5.61, 0, 0], [0, 4.66, 0], [0, 0, 4.68]], "born_charges_e": [{"site": "Ca", "mean": 2.51, "tensor": [[2.09, -0.04, 0], [-0.01, 2.9, 0.44], [0.02, 0.09, 2.54]]}, {"site": "Bi1", "mean": 3.36, "tensor": [[3.2, 0, -0.78], [0, 3.64, 0], [-0.52, 0, 3.24]]}, {"site": "Bi2", "mean": 3.78, "tensor": [[5.17, 0, 0], [0, 2.78, 0.04], [0, 0.3, 3.39]]}, {"site": "Bi3", "mean": 3.87, "tensor": [[5.48, 0, 0], [0, 2.72, -0.58], [0, -0.27, 3.4]]}, {"site": "O1", "mean": -2.93, "tensor": [[-5.62, 0, 0], [0, -1.25, 0], [0, 0, -1.92]]}, {"site": "O2", "mean": -2.22, "tensor": [[-1.97, 0, 0], [0, -2.69, -0.54], [0, -0.63, -2.0]]}, {"site": "O3", "mean": -2.19, "tensor": [[-1.95, 0, 0], [0, -2.77, -0.44], [0, -0.45, -1.85]]}, {"site": "O4", "mean": -2.65, "tensor": [[-3.45, -0.05, 0.08], [0.1, -2.15, 0.4], [0, 0.35, -2.35]]}, {"site": "O5", "mean": -2.43, "tensor": [[-2.2, -0.21, 0.38], [0.04, -2.28, 1.21], [0.1, 0.89, -2.8]]}], "infrared_active_frequencies_cm-1": [47, 54, 58, 66, 75, 85, 94, 97, 100, 111, 113, 113, 120, 140, 156, 173, 195, 195, 204, 205, 206, 213, 218, 235, 236, 243, 248, 274, 274, 294, 295, 304, 305, 320, 333, 333, 347, 354, 374, 396, 425, 441, 442, 462, 529, 540, 549, 557, 583, 588, 588, 670], "permittivity_that_each_adds": [6.62, 1.64, 3.93, 0.16, 0.09, 0.08, 0.31, 0.05, 0.28, 0.34, 0.04, 0.0, 1.11, 0.09, 0.18, 0.01, 2.56, 0.15, 0.11, 0.0, 1.09, 0.23, 0.23, 0.01, 0.44, 0.06, 0.09, 0.25, 0.22, 0.54, 0.14, 0.33, 0.06, 0.0, 0.04, 0.38, 0.06, 0.81, 0.08, 0.08, 0.21, 0.13, 0.0, 0.05, 0.25, 0.06, 0.0, 0.0, 0.1, 0.04, 0.02, 0.17], "other_optical_frequencies_cm-1": [44, 61, 109, 126, 168, 208, 249, 273, 282, 306, 315, 347, 398, 508], "highest_polar_longitudinal_frequency_cm-1": 715}, "structure": {"cell": {"a": 7.229, "b": 17.476, "c": 5.935}, "sites": [["Ca", "8f", 0.2469, 0.2147, 0], ["Bi", "4c", 0.2722, 0, 0.0705], ["Bi", "4d", 0, 0.1118, 0.5495], ["Bi", "4e", 0.5, 0.1137, 0.5578], ["O", "2a", 0, 0, 0.1677], ["O", "4d", 0, 0.217, 0.7157], ["O", "4e", 0.5, 0.2203, 0.7059], ["O", "8f", 0.2432, 0.1536, 0.3559], ["O", "8f", 0.267, 0.0895, 0.84]], "relaxed_in": "r²SCAN", "starting_structure": "a calculated one from the Alexandria database"}, "ground_state": {"method": "r²SCAN", "program": "dft", "energy_above_hull_meV_per_atom": 4, "magnetic_order": "none"}, "notes_on_the_results": {"notes": ["The k-mesh may be coarse for the vibrations. It wasn't refined further, since a small error in their forces would change the static permittivity by under 4%.", "Of the 23.9 that the ions add to the mean permittivity, 6.62 comes from the vibration at 47 cm⁻¹ (kinetic energy 95% Bi), 3.93 from that at 58 cm⁻¹ (79% Bi and 18% O) and 2.56 from that at 195 cm⁻¹ (50% O and 45% Ca). The polar vibrations' mean frequency, weighted by what each adds and taken over inverse squares, is 68 cm⁻¹.", "The lowest optical vibration's kinetic energy is 97% Bi, and the highest one's 96% O.", "The remaining notes are on the crystal's structure and ground state.", "Without spin–orbit coupling, a wide gap in r²SCAN of an oxide of Bi is typically within about 10% of the measured edge of absorption."]}, "run_times": {"this_property": ["r²SCAN DFPT Γ-point phonons, permittivity and Born charges with their ground state (23 atoms, 48 k-points, 162-point k-mesh for the density and further k-points of its own for the field's response): 2.6 min on 16 vCPUs (AMD EPYC)."]}}